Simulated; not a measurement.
{"series": "In in place of As at the dislocations of BAs", "what_changes": "the dislocation", "about": "These values are gathered from the members' own records, and the series may have further members that aren't given here. A pair of members is compared in the methods that have both. The methods disagree on it if two put it in opposite orders, each by more than any stated margin, and it's otherwise too close to tell if one is within that margin. Signs are counted likewise. A percentage is null where the mean size is within the margin. Agreement between methods doesn't show that they're right.", "quantities": [{"quantity": "the binding energy at the best place found, with the Fermi level at mid-gap unless a note says otherwise, in eV (positive for attraction)", "methods_and_checks": ["Plane-wave PAW DFT, on periodic arrays of dislocations 1 to 4 nm apart. r²SCAN relaxed the structures, and the other methods are single points. This kind of calculation missed its small check against measurements. In Si, r²SCAN binds neutral O 44% and neutral B 90% more strongly than measured, and neutral Au 53% more weakly, though measurements average over sites. A weaker check of sites, mostly against images of nitride alloys, passed with 9 of 10: in eight cases in GaN, AlN and diamond (four from one experiment) r²SCAN puts the solute on the observed side of the core, as its size alone would, and in GaN it picks the dislocation that gathers more Al, but not the one that gathers more Mg. Binding energies in other hosts, and the charge levels, are unchecked."], "members": [{"member": "90° Shockley partial (As core; double period)", "note": "Its charge is −2 at the core and 0 in the perfect crystal. Its Fermi level is 15% of the way up the gap. The guest has left its site and is bonded to As, as when it changes places with a neighbour, both at the core and in the perfect crystal. Its record lists doubts."}, {"member": "90° Shockley partial (B core; double period)", "note": "Its charge is 0 at the core and −1 in the perfect crystal. The guest has left its site and is bonded to As, as when it changes places with a neighbour, both at the core and in the perfect crystal. In r²SCAN the clean cell would itself take up charge at that Fermi level, so the neutral line isn't the true reference there.", "r²SCAN": 1.31, "HSE06": 1.43, "dielectric-dependent r²SCAN hybrid": 1.35}, {"member": "30° Shockley partial (As core)", "note": "Its charge is −2 at the core and −1 in the perfect crystal. The guest has left its site and is bonded to As, as when it changes places with a neighbour, both at the core and in the perfect crystal. In r²SCAN the clean cell would itself take up charge at that Fermi level, so the neutral line isn't the true reference there. Its record lists other doubts.", "r²SCAN": 1.84, "HSE06": 1.88, "dielectric-dependent r²SCAN hybrid": 1.9}, {"member": "30° Shockley partial (B core)", "note": "Its charge is 0 at the core and −1 in the perfect crystal. The guest has left its site and is bonded to As, as when it changes places with a neighbour, both at the core and in the perfect crystal. In r²SCAN the clean cell would itself take up charge at that Fermi level, so the neutral line isn't the true reference there.", "r²SCAN": 1.29, "HSE06": 1.46, "dielectric-dependent r²SCAN hybrid": 1.35}]}]}